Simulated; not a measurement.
{"formula": "Ca3Ni2Zn4", "space_group": "C2/m", "property": "electric field gradients and quadrupole couplings", "method": {"name": "r²SCAN", "program": "our DFT code", "known_error": "In our tests on 74 crystals, 83 quadrupole couplings of various elements lay typically 10% from the measured ones, and within 25% four times in five, though small ones can be far off."}, "notes": ["The gradients are for atoms at rest. Vzz is the tensor's principal value of largest size. A coupling is the size of eQVzz/h, for the isotope's tabulated quadrupole moment Q (Stone, IAEA, INDC(NDS)-0833, 2021). A site's number counts its element's sites in the structure's order.", "The gradient at Ni is less sure than the known error says. In our repeats of gradients over 0.3 × 10²¹ V/m² that passed our other checks, our DFT code's and VASP's sizes differed by over a quarter at 17 of 48 sites of Ni and 12 of 44 of Ir, against 4% of all others."], "caution": "Some of these results are doubtful; see the notes after them.", "structure": {"cell": {"a": 10.085, "b": 4.433, "c": 8.183, "beta": 103.35}, "sites": [["Ca", "2a", 0, 0, 0], ["Ca", "4i", 0.3771, 0, 0.307], ["Ni", "4i", 0.3103, 0, 0.6345], ["Zn", "4i", 0.1037, 0, 0.4132], ["Zn", "4i", 0.2824, 0, 0.9159]], "relaxed_in": "r²SCAN", "starting_structure": "a calculated one from the Alexandria database"}, "values": {"sites": {"Ca1": {"Vzz_1e21_V_per_m2": 1.02, "asymmetry": 0.61, "isotope": "43Ca", "quadrupole_coupling_size_MHz": 1.0, "highest_NQR_line_MHz": 0.207}, "Ca2": {"Vzz_1e21_V_per_m2": 0.96, "asymmetry": 0.14, "isotope": "43Ca", "quadrupole_coupling_size_MHz": 0.945, "highest_NQR_line_MHz": 0.202}, "Ni": {"Vzz_1e21_V_per_m2": -1.85, "asymmetry": 0.12, "isotope": "61Ni", "quadrupole_coupling_size_MHz": 7.26, "highest_NQR_line_MHz": 3.64}, "Zn1": {"Vzz_1e21_V_per_m2": -3.92, "asymmetry": 0.5, "Vzz_axis": "along b", "isotope": "67Zn", "quadrupole_coupling_size_MHz": 11.6, "highest_NQR_line_MHz": 3.32}, "Zn2": {"Vzz_1e21_V_per_m2": 4.51, "asymmetry": 0.93, "Vzz_axis": "at 85° to its shortest bond (to Ni)", "isotope": "67Zn", "quadrupole_coupling_size_MHz": 13.3, "highest_NQR_line_MHz": 3.56}}}, "ground_state": {"method": "r²SCAN", "program": "our DFT code", "energy_above_hull_meV_per_atom": 63, "magnetic_order": "none"}, "notes_on_the_results": {"notes": ["At Ca1, Ca2 and Ni, a coarser mesh of k-points may change the gradient by up to a quarter, or by 0.04 × 10²¹ V/m² where it is small.", "Where the asymmetry is near 1, Vzz's sign and axis say little."]}, "run_times": {"this_property": ["Our DFT code, r²SCAN single point with electric field gradients, 2 runs (9 atoms): 25 s (1,152 k-points) and 45 s (2,430 k-points) on 16 vCPUs (AMD EPYC)."]}}